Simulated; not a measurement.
{"formula": "Zr5CSb3", "space_group": "P6_3/mcm", "property": "barrier to an atom's migration", "of": {"atom": "Zr", "mechanism": "vacancy", "path": "the easiest that leads in all three directions"}, "method": {"name": "r²SCAN in a supercell, on paths from nudged elastic bands in the learned potential PET-MAD", "program": "The DFT code, with UPET 0.3.1 and ASE 3.30 for the paths", "known_error": ""}, "notes": ["The barrier is the least energy, above the lowest form of one isolated vacancy, at which the hops that were found join into one network in three directions. The energy to make the vacancy, its binding to other defects, and zero-point motion are left out.", "The supercell has 54 atoms and repeats every 10.3 Å, with the crystal's lattice held. The vacancy is neutral, since the crystal is a metal.", "The potential's own figures and the size corrections come from structures that the learned potential PET-MAD relaxed and DFT didn't. The potential was trained on r²SCAN.", "Only hops between Zr's own sites were tried, though in an alloy a path through another element's may be lower.", "Each energy has its own size correction, for the strain between the defect and its periodic copies, which the potential finds in a cell of 324 atoms.", "An element's sites are numbered in the order in which the structure lists them.", "The search follows a limited number of forms and hops, and can miss a lower path.", "Fixed settings of the search for hops, unless a run says otherwise: BFGS relaxes the defect's forms to 0.015 eV/Å or for 150 steps, whichever comes first. Each hop is first relaxed halfway along, in up to 5 of the roomiest ways past the atoms in between. Only hops that may bear on a barrier, and a few more, get a band, by one of those ways. Another way gets one only if its middle lies below that band's top, so a lower way can be missed. A band starts with 5 to 9 images between its ends, and has springs of 1 eV/Å² and the improved tangent. FIRE moves it to 0.3 eV/Å or for 25 steps, and then, with its top image climbing and looser limits for the others, to 0.04 eV/Å or for 80 steps. A band that passes a resting place is split there. A top image that hasn't settled is then moved on its own, by BFGS. A hop is given up if its ends relax to other places, if over 0.12 eV/Å is left on its top image, or if an atom jumps over 2.2 Å between images. In a larger cell BFGS relaxes each form and saddle to 0.01 eV/Å or for 110 steps, with a saddle kept from moving along its unstable mode, or along its band if none is found. It counts as lost there if its fastest atom's distance to one of its 4 nearest neighbours changes by over 0.3 Å. Any band still running 120 minutes into the search is stopped, and so is any relaxation at 180 minutes.", "Fixed settings of the denser bands in PET-MAD: up to 12 hops that still have no saddle, and may decide the easiest path or the barrier that was asked for, get such bands from two starts, and keep the lower. Those have 7 to 35 images between their ends, whatever number the run has set, and springs of 5 eV/Å². FIRE moves them whole for up to 250 steps, and only then do their top images climb, by BFGS. They are given up 220 minutes into the search, and in this potential the search's other two limits on time are 180 minutes longer than usual.", "Fixed settings of DFT's correction of a hop: it takes up to 10 quasi-Newton steps, which start from the potential's force constants and move no atom over 0.2 Å. They end once the next is predicted to change the energy by under 0.02 eV, or 0.06 after the last that is allowed, and that change is added. A saddle whose first forces reach 0.15 eV/Å (rms) is also tested by a step off it, if any step is left.", "The values leave out spin–orbit coupling."], "caution": "Some of these results are doubtful; see the notes after them.", "structure": {"cell": {"a": 8.406, "c": 5.871}, "sites": [["Zr", "4d", "1/3", "2/3", 0], ["Zr", "6g", 0.2202, 0, 0.25], ["C", "2b", 0, 0, 0], ["Sb", "6g", 0.5958, 0, 0.25]], "relaxed_in": "r²SCAN", "starting_structure": "a calculated one from the Materials Project"}, "values": {"barrier_in_all_three_directions_eV": 4.91, "hops_calculated_in_DFT": [{"between": "Zr1 and Zr2", "length_Å": 3.68, "saddle_above_the_lowest_form_eV": 4.91}], "neighbours_of_the_moving_atom": {"at_the_limiting_saddle": "4 Sb at 2.68 to 3.10 Å and 1 C at 3.30 Å", "nearest_other_atom_there": "Zr at 2.92 Å", "nearest_Sb_there_had_they_not_moved": "2.28 to 3.31 Å", "nearest_Sb_when_it_is_on_its_lattice_site": "5 at 2.95 to 3.32 Å"}, "size_correction_in_the_barrier_eV": -0.01, "by_the_learned_potential_alone": {"barrier_in_all_three_directions_eV": 4.75, "energies_along_the_limiting_hop_without_size_correction_eV": [0.0, 0.69, 2.19, 3.54, 4.49, 4.76, 4.13, 2.67, 2.06], "limiting_hop_bows_by_Å": 0.5}}, "ground_state": {"method": "r²SCAN", "program": "dft", "energy_above_hull_meV_per_atom": 0, "magnetic_order": "none"}, "notes_on_the_results": {"notes": ["As the potential relaxes it, without DFT, the vacancy is lowest at Zr1. It is 2.05 eV higher at Zr2.", "On the potential's vacancy and saddle, r²SCAN found forces of 0.14 eV/Å (rms). Relaxing them in r²SCAN moved atoms by up to 0.10 Å. That took 1 step for the vacancy and 1 step for the saddle.", "Of 6 candidate hops, the potential has a finished band for 3. The search dropped 3 of the 6 beforehand, for lying over about 5 eV halfway or for sliding to another resting place. With no correction for the cell's size, it has the limiting hop's top at 4.76 eV. The lowest hops that this calculation left to the potential are one from Zr1 to Zr1, of 2.94 Å along c, with its top at 2.17 eV; one from Zr2 to Zr2, of 3.21 Å along ⟨1 −1 0⟩, at 4.72 eV.", "The easiest path, which crosses the crystal along c, takes 2.53 eV, by a calculation that rests partly on structures which only the potential relaxed.", "The potential's own barrier is rough, as any over 3 eV is, since a potential learns few cells that are so squeezed.", "In the supercell the potential has 2.17 eV for the saddle that limits its own easiest path, and on the same structures, with no atom moved, a second potential, PET-OMat, has 2.34 eV."]}, "run_times": {"this_property": ["The learned potential PET-MAD, relaxations and nudged elastic bands for a vacancy's hops, then single points of the smaller cell in PET-OMat (53 atoms, at least 3 paths, minima and saddles relaxed again with 323 atoms): 4.4 min on 16 vCPUs (AMD EPYC).", "The learned potential PET-MAD, finite-difference Hessian to precondition DFT's steps, 2 runs (53 atoms): 33 to 48 s each on 4 vCPUs (AMD EPYC).", "r²SCAN single point, 5 runs (53 atoms, 54 k-points): 39 to 89 s each on 16 vCPUs, summing to 5.4 min.", "Together these used 2.7 vCPU-hours."]}}